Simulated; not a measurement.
{"capacitor": "A film of polar (Pca2₁) ZrO₂ (001), 8 cation planes thick, at the polar bulk's lattice, between Ti-ended TiN(111) electrodes, with 1/2 O added for each outermost cation at the top face", "model": "It's a periodic stack at 0 K, which starts as one domain with abrupt, coherent interfaces, though the search may move their outermost anions. One slab of the electrode joins the film's top to the next image's bottom, which shorts the capacitor. The cell's area is 80.0 Å², each plane has 6 of the film's cations, and the electrodes are strained onto it. Unless a change is named, the film starts stoichiometric, with each face ending in half of a plane of O, one for each outermost cation. Polarisation is counted from the cubic fluorite's, with every O kept between its two planes of cations.", "method": "Plane-wave PAW DFT in VASP 6.6.1 at 520 eV, with 2 irreducible k-points, Gaussian smearing of 0.15 eV and no spin. For each face the learned potential PET-MAD proposed structures, from a basin-hopping search of the registry and the outermost atoms' places, at one orientation of the electrode. Where it found several low ones, they were ranked by three DFT steps each, in a film of 6 cation planes whose middle was held as in the bulk. The whole stack's atoms and its third cell vector were then relaxed in r²SCAN+rVV10, with PET-MAD proposing the steps. Every other method is a single point on that structure. A barrier is the distance from the Fermi level to the film's band edge, extrapolated to its outermost cations along the straight line of the electrostatic potential at its middle's atoms, whose slope is the field. In a polar (001) fluorite that line is fitted with a tail from each face, which falls to 31% a plane, so its field is the one that the middle would have without the faces' distortions. r²SCAN+rVV10's edges are those of a crystal that repeats the film's middle, on a Γ-centred mesh and without spin–orbit coupling. Each other method's edges are those, moved by its difference from r²SCAN+rVV10 in the bulk. r²SCAN+rVV10, PBEsol, LDA and RPBE, whose gaps are too small, are each self-consistent in the whole stack, as is TASK, whose gap is wider. The values with HSE06's edges keep r²SCAN+rVV10's potential and Fermi level in the stack. The polarisation is the Berry phase of the crystal that repeats the middle, and the displacement field adds the electrons' response to the film's field, by PBEsol's optical permittivity. A layer's offset is null where it lacks a fifth or more of the bulk's anions. A contact is a pair within 1.2 times the sum of its covalent radii, and isn't a bond where anions lie between two metals.", "known_errors": "These ideal interfaces miss our marks against measured ones, which are rough, oxidised and full of defects. Our 52 barriers with HSE06's edges are a mean of 0.6 eV (28%) off, counting three that we couldn't calculate as wholly wrong, and their changes between electrodes 0.47 eV (94%), with 71% of signs right. In GaN the Fermi level always came out too near the valence band, by up to 1.2 eV. In our own tests, HSE06 in the whole stack differed from its edges alone by a mean of 0.15 eV, and by up to 0.7 (25%). An electrode twice as thick moved two stacks' barriers by up to 0.07 eV (3%), and Quantum ESPRESSO matched VASP's PBEsol barriers to a mean of 0.01 eV (under 1%). The barriers' changes on switching also miss our mark. Eight are a mean of 0.7 eV (130%) from measured ones, which is worse than guessing no change. SrRuO₃'s screening length on BaTiO₃ is 2.1 and 3.4 times two measured ones. An electrode twice as thick moved two stacks' changes by 0.05 eV (14 and 10%). The four built-in voltages that we checked against measurements were a mean of 1.3 V (about 190%) off, and two had the wrong sign. These energies have no measured values to be checked against. Faces of nearly the same energy can have very different barriers, and the search can miss a lower one. Between HfO₂, Hf₀.₅Zr₀.₅O₂ and ZrO₂ on one electrode, beyond the usual shift between those films, 30% of the barriers differed by over 0.25 eV (14% of their mean), and the worst by 2.5 eV, which can reverse the change on switching. So such a difference may come from the face that was found, and not from the film or electrode.", "numerical_checks": {"polarised_upwards": "The relaxation took 22 DFT points, and left a largest force of 0.029 eV/Å. With the faces' tails fitted, r²SCAN+rVV10's voltage across the film, as the top's barrier less the bottom's, is -0.53 V, where a plain line gives -0.35. A single point with spin ended with moments of up to 0.32 µB, on Ti, and an energy 0.122 eV a cell lower. A finer k-mesh moves PBEsol's barriers by up to 0.005 eV (0.1% of its gap), and the voltage across the film from -0.458 to -0.451 V (by 2%). Spin moves r²SCAN+rVV10's barriers by up to 0.030 eV (0.7% of its gap), and the voltage across the film from -0.530 to -0.497 V (by 6%).", "polarised_downwards": "The relaxation took 9 DFT points, and left a largest force of 0.036 eV/Å. With the faces' tails fitted, r²SCAN+rVV10's voltage across the film, as the top's barrier less the bottom's, is 0.33 V, where a plain line gives 0.25. A single point with spin kept some moments, but changed the energy by under 0.005 eV a cell, which is too little to tell whether the stack is magnetic. A finer k-mesh moves PBEsol's barriers by up to 0.008 eV (0.2% of its gap), and the voltage across the film from 0.239 to 0.250 V (by 5%)."}, "doubts": ["Some of these results are doubtful; see the notes after them."], "the_film's_bulk": {"lattice": "stress-free", "atoms_in_its_cell": 12, "that_cell's_r²SCAN+rVV10_edges_A": [5.269, 5.059, 5.081], "angles_deg": [90.0, 90.0, 90.0], "gaps_eV": {"r²SCAN+rVV10": 4.39, "PBEsol": 3.83, "LDA": 3.79, "RPBE": 3.93, "TASK": 5.1, "HSE06": 5.53}, "the_polar_phase's_r²SCAN+rVV10_polarisation_across_the_film_uC_per_cm2": 54.3, "its_PBEsol_optical_permittivity": 5.43}, "the_electrodes": {"crystal": "rock-salt TiN", "face": "Ti-ended TiN(111)", "r²SCAN+rVV10_bulk_a_b_c_A": [4.222, 4.222, 4.222], "principal_strains_to_fit_the_film_percent": [1.9, 1.7], "atomic_planes": 7, "atoms_in_its_first_plane": {"Ti": 10}}, "on_switching": {"about": "Each polarity has its own lowest interfaces, so these include any change in their bonding or registry, which a real electrode may not follow. The effective screening length is ε₀ times the barrier's change over the displacement field's, and is negative where that bonding outweighs the imperfect screening.", "the_bottom_electrode": {"electron_barrier_with_the_polarisation_pointing_away_less_towards_it_eV": {"r²SCAN+rVV10": 0.66, "PBEsol": 0.53, "LDA": 0.51, "RPBE": 0.59, "TASK": 0.96, "the_methods_agree_in_sign": "yes", "PBEsol_on_a_finer_k-mesh": 0.53, "r²SCAN+rVV10_with_spin": 0.63}, "r²SCAN+rVV10_effective_screening_length_A": 0.061}, "the_top_electrode": {"electron_barrier_with_the_polarisation_pointing_away_less_towards_it_eV": {"r²SCAN+rVV10": 0.19, "PBEsol": 0.17, "LDA": 0.17, "RPBE": 0.18, "TASK": 0.26, "the_methods_agree_in_sign": "yes", "PBEsol_on_a_finer_k-mesh": 0.17, "r²SCAN+rVV10_with_spin": 0.19}, "r²SCAN+rVV10_effective_screening_length_A": 0.018}, "built-in_voltage_as_the_top's_electron_barrier_less_the_bottom's_interpolated_to_no_displacement_field_V": {"r²SCAN+rVV10": -0.11, "PBEsol": -0.12, "LDA": -0.12, "RPBE": -0.11, "TASK": -0.06, "the_methods_agree_in_sign": "yes"}, "mean_of_the_two_electron_barriers_upwards_less_downwards_eV": {"r²SCAN+rVV10": 0.23, "PBEsol": 0.18, "LDA": 0.17, "RPBE": 0.2, "TASK": 0.35, "the_methods_agree_in_sign": "yes"}, "energy_polarised_upwards_less_downwards_J_per_m2": {"r²SCAN+rVV10": -0.05, "PBEsol": -0.07, "LDA": -0.07, "RPBE": -0.05, "the_methods_agree_in_sign": "yes", "PBEsol_on_a_finer_k-mesh": -0.07, "r²SCAN+rVV10_with_spin": -0.08}, "r²SCAN+rVV10_voltage_on_the_top_electrode_that_would_make_both_equally_stable_to_first_order_V": 0.06}, "what_the_change_does": {"about": "These are against the same capacitor with no change. The changed face was searched afresh, so they include any change in its reconstruction or registry, which can outweigh a small change's own effect. The O comes from O₂ at 0 K, with no zero-point energy or correction of the molecule's binding.", "without_the_change": "It stays polar, with 85% of the bulk's polarisation across its middle.", "polarised_upwards": {"outcome": "It stays polar, with 89% of the bulk's polarisation across its middle.", "shift_of_the_top's_electron_barrier_eV": {"the_methods_agree_in_sign": "too close to tell"}, "energy_of_the_change_eV_for_each_atom_added": {"r²SCAN+rVV10": -5.81, "PBEsol": -5.46, "LDA": -5.97, "RPBE": -4.88, "the_methods_agree_in_sign": "yes", "PBEsol_on_a_finer_k-mesh": -5.46, "r²SCAN+rVV10_with_spin": -5.82}}, "polarised_downwards": {"outcome": "It stays polar, with 93% of the bulk's polarisation across its middle.", "shift_of_the_top's_electron_barrier_eV": {"r²SCAN+rVV10": -0.27, "PBEsol": -0.22, "LDA": -0.21, "RPBE": -0.24, "TASK": -0.31, "the_methods_agree_in_sign": "yes"}, "energy_of_the_change_eV_for_each_atom_added": {"r²SCAN+rVV10": -5.72, "PBEsol": -5.34, "LDA": -5.86, "RPBE": -4.79, "the_methods_agree_in_sign": "yes", "PBEsol_on_a_finer_k-mesh": -5.34, "r²SCAN+rVV10_with_spin": -5.69}}}, "polarised_upwards": {"outcome": "It stays polar, with 89% of the bulk's polarisation across its middle.", "between_the_outermost_cation_planes_A": 17.54, "barriers_at_the_bottom_and_top_eV": {"HSE06's edges on r²SCAN+rVV10's line-up": {"for_electrons": [1.31, 0.78], "for_holes": [4.24, 4.77]}, "r²SCAN+rVV10": {"for_electrons": [0.9, 0.37], "for_holes": [3.51, 4.04]}, "PBEsol": {"for_electrons": [0.77, 0.31], "for_holes": [3.08, 3.54]}, "LDA": {"for_electrons": [0.75, 0.3], "for_holes": [3.06, 3.51]}, "RPBE": {"for_electrons": [0.79, 0.31], "for_holes": [3.16, 3.64]}, "TASK": {"for_electrons": [1.06, 0.42], "for_holes": [4.06, 4.71]}, "PBEsol_on_a_finer_k-mesh": {"for_electrons": [0.76, 0.31], "for_holes": [3.08, 3.54]}, "r²SCAN+rVV10_with_spin": {"for_electrons": [0.87, 0.37], "for_holes": [3.54, 4.04]}}, "upward_field_in_the_film_MV_per_cm": {"r²SCAN+rVV10": -3.0, "PBEsol": -2.6, "LDA": -2.5, "RPBE": -2.8, "TASK": -3.7}, "r²SCAN+rVV10_in_the_middle": {"upward_polarisation_of_its_structure_at_no_field_uC_per_cm2": 48.2, "upward_displacement_field_uC_per_cm2": 46.7, "strain_across_the_film_percent": 0.2}, "r²SCAN+rVV10_cation_planes_from_the_bottom": {"height_A": [0.0, 2.5, 5.05, 7.59, 10.14, 12.69, 15.21, 17.54], "cations'_offset_above_their_layer's_anions_A": [null, 0.24, 0.26, 0.26, 0.26, 0.25, 0.17, -0.12], "that_offset_in_the_bulk_A": [0.29, 0.29, 0.29, 0.29, 0.29, 0.29, 0.29, 0.29], "states_at_the_Fermi_level_per_eV_and_cation": [0.25, 0.019, 0.0023, 0.00062, 0.0025, 0.03, 0.066, 0.19], "nearest_phase_of_each_pair_of_neighbouring_layers": ["polar upwards", "polar upwards", "polar upwards", "polar upwards", "polar upwards", "polar upwards", "polar upwards, but distorted"], "cations'_mean_Bader_charge_e": [2.21, 2.67, 2.68, 2.68, 2.68, 2.65, 2.54, 2.29]}, "r²SCAN+rVV10_interfaces": {"bottom": {"outermost_cations_to_the_electrode's_first_plane_A": 2.78, "that_plane's_buckling_A": 0.17, "outermost_non-metals'_heights_beyond_those_cations_A": {"O": [1.45, 1.47, 1.53, 1.54, 1.61, 1.64]}, "contacts_from_the_film_to_the_electrode": [{"pair": "O–Ti", "per_nm2": 22.5, "shortest_and_mean_A": [2.08, 2.15]}, {"pair": "Zr–Ti", "per_nm2": 26.3, "shortest_and_mean_A": [2.92, 3.45]}], "Bader_charge_of_the_electrode's_nearer_half_e_per_nm2": 5.98, "outermost_non-metals'_mean_Bader_charges_e": {"O": -1.41}, "search": "PET-MAD relaxed 192 structures, and DFT tried 4. In J/m² over the chosen one they had 0.03, 0.00, 0.02, 0.06 in r²SCAN+rVV10, roughly, and -0.03, 0.00, 0.00, 0.08 on PET-MAD."}, "top": {"outermost_cations_to_the_electrode's_first_plane_A": 2.7, "that_plane's_buckling_A": 0.34, "outermost_non-metals'_heights_beyond_those_cations_A": {"O": [1.32, 1.32, 1.34, 1.36, 1.45, 1.5, 1.53, 1.57, 1.58]}, "contacts_from_the_film_to_the_electrode": [{"pair": "O–Ti", "per_nm2": 33.8, "shortest_and_mean_A": [2.01, 2.18]}, {"pair": "Zr–Ti", "per_nm2": 22.5, "shortest_and_mean_A": [2.94, 3.28]}], "the_film_is_reconstructed_here": "Its atoms under the outermost cations lie up to 0.9 Å from the bulk's sites.", "Bader_charge_of_the_electrode's_nearer_half_e_per_nm2": 8.7, "outermost_non-metals'_mean_Bader_charges_e": {"O": -1.41}, "search": "PET-MAD relaxed 192 structures, and DFT tried 4. In J/m² over the chosen one they had 0.00, 0.06, 0.06, 0.12 in r²SCAN+rVV10, roughly, and 0.00, 0.13, 0.15, 0.38 on PET-MAD."}}, "r²SCAN+rVV10_structure": {"formula": "O99Zr48Ti40N30", "cell_A": [[5.269, 0.0, 0.0], [0.0, 15.177, 0.0], [-1.468, -6.437, 30.086]], "only_these_atoms_are_printed": "those from 0.7 Å inside the outermost cations' planes to 3.7 Å outside", "atoms_x_y_z_A": "Ti 0.67 4.53 -2.86; Ti 3.33 3.03 -2.83; Ti 3.24 6.07 -2.82; Ti 0.70 10.53 -2.79; Ti 3.32 12.14 -2.79; Ti 0.57 7.56 -2.78; Ti 3.21 9.07 -2.77; Ti 0.58 1.53 -2.74; Ti 0.67 13.63 -2.70; Ti 3.31 15.18 -2.69; O 4.19 4.55 -1.64; O 1.53 3.10 -1.61; O 4.03 7.54 -1.54; O 1.47 6.05 -1.53; O 4.11 1.61 -1.47; O 1.42 8.96 -1.45; Zr 2.49 7.59 -0.05; Zr 5.14 15.10 -0.03; Zr 5.19 10.09 -0.01; Zr 2.51 12.65 0.01; Zr 2.60 2.43 0.02; Zr 5.25 5.03 0.05; Zr 4.91 7.42 17.43; Zr 5.06 12.60 17.48; Zr 0.15 2.57 17.52; Zr 2.59 4.73 17.58; Zr 2.55 0.47 17.60; Zr 2.54 10.17 17.65; O 0.87 0.98 18.86; O 0.87 4.19 18.86; O 3.59 11.70 18.89; O 3.67 5.95 18.90; O 3.58 8.77 18.99; O 0.99 10.29 19.04; O 3.56 14.60 19.08; O 0.87 13.17 19.11; O 0.87 7.26 19.12; Ti 1.97 2.64 20.00; Ti 4.43 1.07 20.16; Ti 4.47 4.20 20.18; Ti 1.78 5.72 20.26; Ti 1.76 14.74 20.28; Ti 4.49 10.22 20.29; Ti 1.82 8.69 20.30; Ti 1.83 11.74 20.32; Ti 4.40 7.23 20.33; Ti 4.38 13.25 20.33; N 0.10 2.65 21.23"}}, "polarised_downwards": {"outcome": "It stays polar, with 93% of the bulk's polarisation across its middle.", "between_the_outermost_cation_planes_A": 17.58, "barriers_at_the_bottom_and_top_eV": {"HSE06's edges on r²SCAN+rVV10's line-up": {"for_electrons": [0.65, 0.97], "for_holes": [4.91, 4.59]}, "r²SCAN+rVV10": {"for_electrons": [0.24, 0.56], "for_holes": [4.19, 3.86]}, "PBEsol": {"for_electrons": [0.24, 0.48], "for_holes": [3.62, 3.38]}, "LDA": {"for_electrons": [0.24, 0.47], "for_holes": [3.58, 3.35]}, "RPBE": {"for_electrons": [0.2, 0.49], "for_holes": [3.76, 3.47]}, "TASK": {"for_electrons": [0.1, 0.68], "for_holes": [5.03, 4.45]}, "PBEsol_on_a_finer_k-mesh": {"for_electrons": [0.24, 0.49], "for_holes": [3.62, 3.37]}}, "upward_field_in_the_film_MV_per_cm": {"r²SCAN+rVV10": 1.9, "PBEsol": 1.4, "LDA": 1.3, "RPBE": 1.6, "TASK": 3.3}, "r²SCAN+rVV10_in_the_middle": {"upward_polarisation_of_its_structure_at_no_field_uC_per_cm2": -50.6, "upward_displacement_field_uC_per_cm2": -49.7, "strain_across_the_film_percent": 0.1}, "r²SCAN+rVV10_cation_planes_from_the_bottom": {"height_A": [0.0, 2.32, 4.89, 7.43, 9.97, 12.51, 15.06, 17.58], "cations'_offset_above_their_layer's_anions_A": [null, -0.24, -0.26, -0.27, -0.27, -0.27, -0.26, -0.31], "that_offset_in_the_bulk_A": [-0.29, -0.29, -0.29, -0.29, -0.29, -0.29, -0.29, -0.29], "states_at_the_Fermi_level_per_eV_and_cation": [0.36, 0.15, 0.13, 0.015, 0.0045, 0.0038, 0.014, 0.1], "nearest_phase_of_each_pair_of_neighbouring_layers": ["polar downwards, but distorted", "polar downwards", "polar downwards", "polar downwards", "polar downwards", "polar downwards", "polar downwards"], "cations'_mean_Bader_charge_e": [1.9, 2.63, 2.66, 2.68, 2.68, 2.68, 2.68, 2.5]}, "r²SCAN+rVV10_interfaces": {"bottom": {"outermost_cations_to_the_electrode's_first_plane_A": 2.6, "that_plane's_buckling_A": 0.27, "outermost_non-metals'_heights_beyond_those_cations_A": {"O": [1.28, 1.28, 1.32, 1.33, 1.51, 1.52]}, "contacts_from_the_film_to_the_electrode": [{"pair": "O–Ti", "per_nm2": 22.5, "shortest_and_mean_A": [2.01, 2.15]}, {"pair": "Zr–Ti", "per_nm2": 22.5, "shortest_and_mean_A": [2.74, 3.2]}], "the_film_is_reconstructed_here": "Its atoms under the outermost cations lie up to 0.7 Å from the bulk's sites.", "Bader_charge_of_the_electrode's_nearer_half_e_per_nm2": 5.75, "outermost_non-metals'_mean_Bader_charges_e": {"O": -1.42}, "search": "PET-MAD relaxed 192 structures, and DFT tried 4. In J/m² over the chosen one they had 0.04, 0.00, 0.00, 0.06 in r²SCAN+rVV10, roughly, and -0.00, 0.00, 0.04, 0.44 on PET-MAD."}, "top": {"outermost_cations_to_the_electrode's_first_plane_A": 2.82, "that_plane's_buckling_A": 0.14, "outermost_non-metals'_heights_beyond_those_cations_A": {"O": [1.43, 1.43, 1.51, 1.52, 1.54, 1.54, 1.62, 1.64, 1.65]}, "contacts_from_the_film_to_the_electrode": [{"pair": "O–Ti", "per_nm2": 33.8, "shortest_and_mean_A": [2.07, 2.17]}, {"pair": "Zr–Ti", "per_nm2": 23.8, "shortest_and_mean_A": [2.99, 3.44]}], "Bader_charge_of_the_electrode's_nearer_half_e_per_nm2": 8.96, "outermost_non-metals'_mean_Bader_charges_e": {"O": -1.41}, "search": "Of 192 structures relaxed on PET-MAD, no other was distinct and low enough to try in DFT."}}, "r²SCAN+rVV10_structure": {"formula": "O99Zr48Ti40N30", "cell_A": [[5.269, 0.0, 0.0], [0.0, 15.177, 0.0], [-1.263, 4.678, 30.074]], "only_these_atoms_are_printed": "those from 0.7 Å inside the outermost cations' planes to 3.7 Å outside", "atoms_x_y_z_A": "N 2.47 6.04 -3.70; N 5.17 13.64 -3.69; N 2.48 15.15 -3.69; N 5.12 7.53 -3.69; N 2.54 9.04 -3.69; Ti 3.29 4.47 -2.70; Ti 0.86 12.06 -2.69; Ti 3.49 10.63 -2.69; Ti 0.64 3.03 -2.69; Ti 0.72 5.99 -2.59; Ti 3.35 1.52 -2.59; Ti 3.41 13.61 -2.57; Ti 0.79 9.07 -2.57; Ti 0.77 15.16 -2.44; Ti 3.40 7.52 -2.43; O 1.72 10.68 -1.52; O 4.35 12.01 -1.51; O 4.10 3.18 -1.33; O 1.47 4.32 -1.32; O 1.77 13.48 -1.28; O 4.40 9.20 -1.28; Zr 2.95 5.05 -0.03; Zr 0.33 2.49 -0.02; Zr 2.75 15.05 0.01; Zr 0.11 7.64 0.01; Zr 0.15 12.89 0.02; Zr 2.79 9.79 0.02; Zr 0.04 5.06 17.54; Zr 2.73 2.42 17.54; Zr 2.71 12.60 17.56; Zr 0.11 10.07 17.56; Zr 0.23 15.14 17.65; Zr 2.80 7.51 17.66; O 1.33 1.54 19.01; O 3.94 6.08 19.02; O 1.26 13.73 19.10; O 1.26 7.63 19.11; O 3.99 0.10 19.12; O 1.30 10.81 19.13; O 3.77 3.10 19.20; O 3.84 12.26 19.22; O 1.13 4.63 19.24; Ti 4.80 7.66 20.32; Ti 2.10 9.16 20.37; Ti 2.19 0.07 20.39; Ti 4.76 1.60 20.41; Ti 2.09 6.13 20.41; Ti 4.78 10.75 20.41; Ti 4.80 13.71 20.42; Ti 2.08 3.11 20.45; Ti 2.06 12.20 20.45; Ti 4.67 4.63 20.46"}}, "notes_on_the_results": {"doubts": ["With the film polarised downwards, in r²SCAN+rVV10 a band edge at a face is within 0.3 eV of the Fermi level or past it, so carriers may spill into the film and screen it more than they would with the true gap.", "With the film polarised downwards, the bottom face's electron barrier hardly rises from PBEsol to r²SCAN+rVV10, though the gap does, so electrons in the film probably pin it, and its value with HSE06's edges may be too high.", "In the capacitor that it's compared with, in r²SCAN+rVV10 a band edge at a face is within 0.3 eV of the Fermi level or past it, so carriers may spill into the film and screen it more than they would with the true gap.", "In the capacitor that it's compared with, the top face's electron barrier hardly rises from PBEsol to r²SCAN+rVV10, though the gap does, so electrons in the film probably pin it, and its value with HSE06's edges may be too high."]}, "run_times": ["r²SCAN+rVV10 relaxation of the film's bulk crystal in VASP (12 atoms): 608 s on 32 vCPUs (AMD EPYC).", "r²SCAN+rVV10, PBEsol, LDA, RPBE, TASK band edges of the film's bulk crystal in VASP (12 atoms): 92 s on 32 vCPUs (AMD EPYC).", "HSE06 band edges of the film's bulk crystal in VASP (12 atoms): 2,387 s on 32 vCPUs (AMD EPYC).", "r²SCAN+rVV10 Berry phases and PBEsol optical permittivity of the film's bulk crystal in VASP (12 atoms): 736 s on 32 vCPUs (AMD EPYC).", "r²SCAN+rVV10 relaxation of an electrode's bulk crystal in VASP (8 atoms): 752 s on 16 vCPUs (AMD EPYC).", "r²SCAN+rVV10 relaxation and single points of a molecule in VASP (2 atoms): 313 s on 16 vCPUs (AMD EPYC).", "search for an interface's structure with the learned potential PET-MAD, 4 runs (142 to 145 atoms): 768 to 816 s each on 32 vCPUs (AMD EPYC).", "first relaxation of a capacitor with the learned potential PET-MAD, 14 runs (178 to 217 atoms): 14 to 39 s each on 8 vCPUs (AMD EPYC, Intel Xeon).", "r²SCAN+rVV10 relaxation of a capacitor in VASP, with steps from PET-MAD, 16 runs (178 to 217 atoms): 2,758 to 13,986 s each on 32 vCPUs (AMD EPYC, Intel Xeon).", "r²SCAN+rVV10 single point of a capacitor in VASP, with Bader charges by critic2, 3 runs (214 to 217 atoms): 1,898 to 2,426 s each on 32 vCPUs (AMD EPYC, Intel Xeon).", "PBEsol, LDA, RPBE single points of a capacitor in VASP, 3 runs (214 to 217 atoms): 2,373 to 2,967 s each on 32 vCPUs (AMD EPYC).", "PBEsol single point of a capacitor in VASP, 3 runs (214 to 217 atoms): 2,843 to 3,545 s each on 32 vCPUs (AMD EPYC, Intel Xeon).", "r²SCAN+rVV10 single point of a capacitor with spin in VASP, 3 runs (214 to 217 atoms): 5,208 to 8,824 s each on 32 vCPUs (AMD EPYC, Intel Xeon).", "TASK single point of a capacitor in VASP, 3 runs (214 to 217 atoms): 1,920 to 2,896 s each on 32 vCPUs (AMD EPYC, Intel Xeon).", "r²SCAN+rVV10 band edges and Berry phase of a crystal that repeats the film's middle in VASP, 3 runs (12 atoms): 97 to 117 s each on 32 vCPUs (AMD EPYC)."]}